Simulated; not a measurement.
{"film": "amorphous In–Ga–Zn oxide (In:Ga:Zn = 2:3:1)", "defect": "one added H", "method": "Plane-wave PAW DFT in VASP 6.6.1, with the potentials In_d, Ga_d_GW, Zn, O and H, at 450 eV, in a periodic amorphous cell of about 72 metal atoms, made self-consistent at the one k-point (¼, ¼, ¼). Each run begins with a rough one in PBEsol, which in a charged cell gives a BRMIX warning, as it starts from neutral atoms. Every run is a single point at a structure that r²SCAN relaxed in our DFT code, in a cell that a learned potential had quenched. A defect's structure is a minimum from a search about one site. It needn't be the lowest there, nor its charge the stable one. The cell has one defect for about 100 O, and a uniform background cancels any charge. Its O are matched to the perfect film's by the least movement, which also names any vacant site, and a distance from the defect is from the nearest of that site and its H. r²SCAN and LAK are meta-GGAs, and HSE06 is a screened hybrid. A quadrupole coupling, as NMR sees it, is C_Q = eQV_zz/h, where V_zz is the largest principal value in size of the electric field gradient at the nucleus, with the atoms at rest and no spin. η is that tensor's asymmetry, from 0 to 1, and near 1 the sign of C_Q means little. Q is 2.85783 for ²H, −25.58 for ¹⁷O, 772 for ¹¹⁵In, 107 for ⁷¹Ga and 122 for ⁶⁷Zn, in mb (Pyykkö, Mol. Phys. 116, 1328, 2018), the last good to 8%. The cores are frozen, so their polarisation is left out. The atoms described are any H, any hydroxyl's O, the nearest metal to any H on metal and, where electrons are trapped, the nearby metal or pair of metals whose spheres gain most s electrons in r²SCAN. Beside an H, those must also match the metals that hold the electrons in our DFT code. If that leaves no O or no metal, the most changed one is added, which is that within 4 Å whose 1s level the defect moves most, up or down. In, Ga and Zn count as bonded to O within 2.65, 2.35 and 2.5 Å, and to H within 2.45, 2.2 and 2.25, and H to O within 1.3.", "film's_making": "The film is modelled by 8 cubic, periodic and stoichiometric cells of 174 atoms, with no surface and no hydrogen of their own. A learned potential cooled each from a melt, at 10 K/ps from 1,900 to 700 K, at no pressure. r²SCAN relaxed the cells to zero pressure, though a cube keeps a shear stress of about 1 GPa, and aged them: it put a vacancy (neutral, and +2) or a proton at each O, or a hydride beside each metal atom, relaxed, undid that and relaxed again, and kept any form that was over 0.04 eV lower with no O–O or metal–metal bond. A wider search can still find lower ones. A sputtered or ALD film isn't made so, and its structure may differ.", "known_errors": "Against PySCF's r²SCAN with all electrons in 11 small molecules, the gradients at In, Ga and Zn were on average 10 to 12% too small with the usual potentials, and 2 to 4% with semicore ones, which free the next s and p shells. With either they were about 4% too small at O, and 3% too large at H. In four cells of amorphous InGaZnO₄, semicore potentials raised In's by 10%, Ga's by 9% and Zn's by 4%. No value here is corrected for that. In five defects' cells with the usual potentials, a cutoff of 600 eV or four k-points moved an element's in r²SCAN by under 1% on average. No larger cell was tried, and no second code has repeated a film.", "lab_check": "Against seven measured couplings of Zn, Ga and O in crystalline oxides and hydroxides, r²SCAN's median miss was 20%, which misses our bar of 15%, LAK's 20% and HSE06's 18%. r²SCAN's were 20 to 26% too small at three Ga, 43% at the one Zn, and up to 17% too large at three O. With semicore potentials, which we tried afterwards, its median miss was 18%. We found none at In or H, or in a film.", "series": "Quadrupole couplings: added H atoms in amorphous In–Ga–Zn oxide (In:Ga:Zn = 2:3:1)", "cell": {"name": "cell 5, site 104", "atoms_with_no_defect": "In24 Ga36 Zn12 O102", "side_Å": 12.95, "film's_density_g/cm³": 5.81}, "charge": "−1", "hydrogen_is": "H on metal", "atoms_within_4_Å_of_the_defect_or_described_below,_by_their_numbers_in_this_cell,_xyz_in_Å": "H 174: 0.00 0.00 0.00; In 14: 0.01 -0.83 -1.73; In 11: 0.95 0.50 1.60; O 163: -2.17 0.43 1.19; O 118: 1.56 2.05 0.32; O 79: 0.94 -2.40 -0.62; O 134: -2.03 -1.39 -1.09; O 113: 1.82 0.39 -2.07; In 23: -1.59 -1.56 1.72; O 155: 0.41 -1.26 2.63; Ga 55: -2.94 0.10 -0.44; O 102: 2.88 -0.18 0.81; O 170: -1.27 2.84 0.02; Ga 24: 2.85 1.05 -0.70; O 98: -0.09 1.88 2.73; Ga 32: 0.39 3.37 -0.31; O 173: -0.95 0.27 -3.30; Ga 37: 0.93 -3.55 0.77; In 0: -2.03 2.45 2.05; O 119: -3.17 1.39 -1.73; O 82: -0.70 -3.50 1.60; O 140: 0.50 -2.38 -3.10", "about_this_form": ["This form came from a search for H on metal, which usually isn't the lowest at this charge: in r²SCAN a hydroxyl beside a metal–metal bond is often lower.", "The film doesn't go back once this defect is undone, so its changes include a lasting rearrangement."], "nuclei": [{"nucleus": "²H of atom 174", "is": "an H on metal", "neighbours_(and_how_many_O_each_metal_has)": "In at 1.92 Å (5 O), In at 1.92 Å (5 O); nearest O at 2.51 and 2.60 Å", "C_Q_MHz": {"r²SCAN": 0.062, "LAK": 0.064, "HSE06": 0.064}, "η": {"r²SCAN": 0.12, "LAK": 0.13, "HSE06": 0.11}}, {"nucleus": "¹⁷O of atom 79", "is": "the most changed O within 4 Å", "neighbours_(and_how_many_O_each_metal_has)": "Ga at 1.80 Å (4 O), Ga at 1.95 Å (5 O), In at 2.14 Å (5 O)", "from_the_defect_Å": 2.65, "in_the_perfect_film": "Ga at 1.91 Å (4 O), In at 2.14 Å (5 O), In at 2.38 Å (6 O), In at 2.39 Å (6 O)", "moved_from_there_Å": 1.41, "in_the_perfect_film_in_r²SCAN": {"C_Q_MHz": 3.97, "η": 0.99}, "C_Q_MHz": {"r²SCAN": 4.02, "LAK": 3.61, "HSE06": 4.24}, "η": {"r²SCAN": 0.67, "LAK": 0.68, "HSE06": 0.67}}, {"nucleus": "¹¹⁵In of atom 14", "is": "the nearest metal to an H on metal", "neighbours": "O at 2.13, 2.14, 2.14, 2.21 and 2.21 Å; H at 1.92 Å; nearest metal Ga at 3.17 Å", "from_the_defect_Å": 1.92, "in_the_perfect_film": "O at 2.07, 2.08, 2.14, 2.15 and 2.17 Å; nearest metal Ga at 3.26 Å", "moved_from_there_Å": 0.11, "in_the_perfect_film_in_r²SCAN": {"C_Q_MHz": -145, "η": 0.99}, "C_Q_MHz": {"r²SCAN": 127, "LAK": 127, "HSE06": 132}, "η": {"r²SCAN": 0.44, "LAK": 0.44, "HSE06": 0.44}}], "other_atoms_within_4_Å": {"columns": "the atom (and its neighbours), its distance from the defect in Å, C_Q in MHz in the perfect film in r²SCAN, the same here in r²SCAN, LAK and HSE06, and η here in r²SCAN", "rows": ["In 11 (5 O and 1 H, was 6 O) 1.92 389 252 249 264 0.21", "O 163 (In2Ga) 2.51 5.16 6.45 6.11 6.66 0.10", "O 118 (InGa2Zn) 2.60 -2.12 -2.16 -2.07 -2.27 0.29", "O 134 (InGa2) 2.69 5.62 4.58 -4.33 4.78 0.98", "O 113 (InGa2) 2.79 5.90 5.53 5.13 5.75 0.53", "In 23 (5 O, was 6 O) 2.81 147 221 220 232 0.29", "O 155 (In4) 2.95 4.42 4.23 3.99 4.44 0.09", "Ga 55 (4 O) 2.97 -12.4 -14.2 -14.2 -14.7 0.39", "O 102 (InGa2) 2.99 4.62 4.74 4.35 4.99 0.53", "O 170 (In2Ga) 3.11 5.26 5.09 4.72 5.33 0.43", "Ga 24 (5 O) 3.12 -14.1 11.4 11.6 11.9 0.86", "O 98 (In3) 3.32 5.12 5.00 4.54 5.34 0.41", "Ga 32 (4 O) 3.41 -19.6 -18.2 -18.2 -19.0 0.77", "O 173 (In2Ga) 3.44 5.26 5.06 4.65 5.34 0.51", "Ga 37 (4 O) 3.75 -14.6 11.2 11.2 11.5 0.35", "In 0 (7 O, was 6 O) 3.79 -102 -94 -93 -101 0.14", "O 119 (InGa2) 3.87 3.05 2.95 2.73 3.11 0.90", "O 82 (InGa2) 3.92 5.27 5.61 5.31 5.81 0.07", "O 140 (In2Ga) 3.94 5.33 3.70 3.38 3.95 0.44"]}, "run_times": ["r²SCAN ground state, with core levels and field gradients, in VASP, 2 runs (174 to 175 atoms): 714 to 768 s each on 16 vCPUs (AMD EPYC, Intel Xeon).", "LAK ground state, with core levels and field gradients, in VASP (175 atoms): 676 s on 16 vCPUs (AMD EPYC).", "HSE06 ground state, with core levels and field gradients, in VASP (175 atoms): 3,242 s on 16 vCPUs (Intel Xeon)."]}